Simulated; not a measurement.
{"formula": "VNi4Al5", "space_group": "P4/mmm", "property": "magnetic ground state among collinear orders", "method": {"name": "r²SCAN", "program": "dft", "known_error": "On metals of V to Ni other than oxides and halides in our tests, it told rightly whether a magnet has a net moment or is an antiferromagnet in 82 of 96, made strong magnets' net moments 14% too large on average, and gave moments to 13 of 22 that have no magnetic order. Its competing phases and elements may have used any of our builds. Put on one zero, their energies agreed within 0.13 meV per atom in nine of ten, but about one magnetic run in fifty ended in another state."}, "notes": ["The moments are spins alone, and a site's is that within a sphere whose radius is about 0.4 of its atom's shortest bond.", "A label such as Ni1 counts that element's sites, in the structure's order.", "Plain r²SCAN's moments in the antiferromagnetic metals that we tested were about right where the measured ones are large, but 1 to 2 μB too high where those are about 2 μB or less. Plain r²SCAN also gives moments, small or large, to many metals that have no magnetic order."], "caution": "Some of these results are doubtful; see the notes after them.", "structure": {"cell": {"a": 2.818, "c": 15.51}, "sites": [["V", "1a", 0, 0, 0], ["Ni", "2g", 0, 0, 0.2166], ["Ni", "2g", 0, 0, 0.4059], ["Al", "1d", 0.5, 0.5, 0.5], ["Al", "2h", 0.5, 0.5, 0.1229], ["Al", "2h", 0.5, 0.5, 0.3112]], "relaxed_in": "r²SCAN", "starting_structure": "a calculated one from the Alexandria database"}, "values": {"magnetic_order": "antiferromagnetic", "kind_of_order_is_decided_in_this_method": true, "net_moment_μB_per_formula_unit": 0.0, "site_moments_μB": {"V": [1.47, -1.47], "Ni1": [0.11, -0.11], "Ni2": [0.06, -0.06]}, "list_of_orders": [{"order": "the ground state's order (spins opposed in all of the V–V pairs at 2.82 Å and all at 15.34 Å)", "energy_meV_per_magnetic_atom": -21}, {"order": "spins opposed in all of the V–V pairs at 2.82 Å and none at 15.34 Å (0.8 μB on V)", "energy_meV_per_magnetic_atom": -3.7}, {"order": "no moments", "energy_meV_per_magnetic_atom": 0}]}, "ground_state": {"method": "r²SCAN", "program": "dft", "energy_above_hull_meV_per_atom": 17}, "notes_on_the_results": {"notes": ["By their coarse meshes of k-points, the list's energies can be several meV off.", "Spins are opposed in all of the V–V pairs at 2.82 Å and in none at 3.98 Å. The spins form alternating (111) layers, 2.0 Å apart. Only some starts reach its moments, and DFT often gives such a metal moments that the real one lacks, so this one's may not be real.", "This is the lowest state found from nine collinear starts. The list's distances and energies, per V, are from rougher runs with fewer k-points, on the structure relaxed from parallel spins. With the two compared states relaxed and with the full k-points, this state lies 41 meV per V below the state without moments.", "This order ends lower than in the list, after a relaxation that strains the crystal by up to 1.1% and shifts atoms by up to 0.04 Å."]}}